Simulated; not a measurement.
{"formula": "VIr3Ga2", "space_group": "P4/mmm", "property": "magnetic moments under pressure", "method": {"name": "r²SCAN, from cells of slightly less and more volume with the shape and atoms relaxed, at 0 K", "program": "dft", "known_error": "In our tests of r²SCAN on three strongly magnetic metals, the net moment's fall with pressure was within 12% of the measured one in two of them, but three times too small in YFe₂, and in 29 crystals whose d ln m/d ln V was 1 or more, another meta-GGA found no magnetic order in half, and typically differed by a factor of two in the rest."}, "notes": ["The values leave out spin–orbit coupling.", "The remaining notes are on the crystal's structure and ground state.", "r²SCAN can give a metal moments that are too large, or that the real one lacks, and can choose the wrong order."], "caution": "The crystal's structure or ground state is in some doubt; see the notes after the results.", "values": {"log_moment_slope_with_log_volume": 3.73, "hydrostatic_bulk_modulus_GPa": 253}, "structure": {"cell": {"a": 2.865, "c": 10.108}, "sites": [["V", "1a", 0, 0, 0], ["Ir", "1d", 0.5, 0.5, 0.5], ["Ir", "2h", 0.5, 0.5, 0.1717], ["Ga", "2g", 0, 0, 0.337]], "relaxed_in": "r²SCAN", "starting_structure": "a calculated one from the Alexandria database"}, "ground_state": {"method": "r²SCAN", "program": "dft", "energy_above_hull_meV_per_atom": 46, "magnetic_order": "antiferromagnetic"}, "notes_on_the_results": {"notes": ["With 2% less and more volume (steps of 0.02 in ln V), and the shape and atoms relaxed, in the same magnetic order, the pressure changes by +5.31 and −4.81 GPa, which is a bulk modulus of 253 GPa. Each 1% of volume changes a by 0.31% and c by 0.37%.", "The integral of the spin density's size, which is 0.18 μB per atom, changes by −7.51% when squeezed and by +7.40% when stretched, so d ln m/d ln V is 3.73.", "The remaining notes are on the crystal's structure and ground state.", "In its magnetic order, a distortion shifts atoms by up to 0.03 Å, which is averaged out in the structure that is given."]}, "run_times": {"this_property": ["r²SCAN relaxation in a fixed cell, 6 runs (24 atoms, 280 k-points, spin-polarised): from 33 s (2 steps) to 76 s (1 step) on 16 vCPUs, summing to 5.9 min."]}}